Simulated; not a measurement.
{"formula": "RbNa(O2)2", "space_group": "P-1", "property": "effective masses", "method": {"name": "r²SCAN without spin–orbit coupling or phonons, as the bare bands' conductivity masses, averaged over each edge's carriers at 300 K", "program": "The DFT code and BoltzTraP2 26.3.1"}, "notes": ["A carrier's mass is the harmonic mean over directions.", "The distance to the next band is the least at one k-point, among the states within 0.1 eV of the edge.", "A density-of-states mass is that of one band with both spins which would hold as many carriers.", "The moments are held in their order, which a real crystal may have lost at 300 K. Another order, even of nearly the same energy, can halve or double a heavy mass.", "Values are capped at 50 mₑ. A heavier mass is only rough, and the interpolation's noise can make it far too light.", "Coordinates of k are in the reciprocal axes of the conventional cell.", "The remaining notes are on the crystal's structure and ground state.", "Where the moments lie on non-metals, the gap in r²SCAN can be far narrower than a hybrid functional's.", "r²SCAN can choose the wrong magnetic order, or give one to a crystal that really has none."], "caution": "Some of these results are doubtful; see the notes after them.", "structure": {"cell": {"a": 4.361, "b": 6.748, "c": 7.326, "alpha": 101.63, "beta": 98.33, "gamma": 101.19}, "sites": [["Rb", "2i", 0.2411, 0.2463, 0.4564], ["Na", "2i", 0.1957, 0.7749, 0.0533], ["O", "2i", 0.1257, 0.5875, 0.2967], ["O", "2i", 0.2222, 0.0432, 0.8629], ["O", "2i", 0.2543, 0.4753, 0.1694], ["O", "2i", 0.375, 0.9898, 0.7222]], "relaxed_in": "r²SCAN", "starting_structure": "a calculated one from the Alexandria database"}, "values": {"electron_mass_mₑ": 5.1, "electron_masses_by_direction_mₑ": {"at 9° from the normal to the ac plane": 3.5, "at 26° from a": 4.0, "at 4° from [101]": 19}, "electron_density_of_states_mass_mₑ": 4.1, "effective_density_of_conduction_states_at_300_K_per_cm3": 2.1e+20, "conduction_bottom_at": "zone-boundary point k = (0, 0, 0.5)", "distance_to_the_next_conduction_band_of_its_spin_eV": 0.06, "distance_to_the_conduction_bottom_of_the_other_spin_eV": 3.84, "hole_mass_mₑ": 15, "hole_masses_by_direction_mₑ": {"at 12° from [10−1]": 6.9, "at 11° from [111]": 24, "at 18° from [1−11]": "over 50"}, "hole_density_of_states_mass_mₑ": 13, "effective_density_of_valence_states_at_300_K_per_cm3": 1.1e+21, "valence_top_at": "zone-boundary point k = (−0.5, 0.5, 0.5)", "distance_to_the_next_valence_band_of_its_spin_eV": 0.01, "distance_to_the_valence_top_of_the_other_spin_eV": 0.49}, "ground_state": {"method": "r²SCAN", "program": "dft", "energy_above_hull_meV_per_atom": 37, "magnetic_order": "ferromagnetic", "kind_of_order_is_decided_in_this_method": false}, "notes_on_the_results": {"notes": ["Holes, whose edge lies at the zone-boundary point k = (−0.5, 0.5, 0.5): 6.86 mₑ at 12° from [10−1], 23.9 at 11° from [111] and 68 at 18° from [1−11], with a harmonic mean of 14.8. Their density-of-states mass, that of one band with both spins which would hold as many carriers as all their valleys do, is 12.7 mₑ. At the edge's own wavevector, the next band of its spin lies 0.07 eV lower. Among the states within 0.1 eV of the edge, that vertical distance falls to about 0.01 eV. The other spin's edge lies about 0.49 eV lower.", "HSE06 puts the conduction bottom at Γ, so the electrons' masses may differ from these.", "HSE06 puts the valence top at Γ, so the holes' masses may differ from these.", "The gap of these bands, 0.47 eV, is well under HSE06's, 2.19, so their edges may be other states than the real ones, or have other shapes.", "The remaining notes are on the crystal's structure and ground state.", "The crystal's relaxation began in space group C2/m with 6 atoms in the primitive cell, and didn't keep that symmetry.", "The magnetic order is undecided, since the lowest states are too close to rank with confidence.", "The gap depends on the order: in r²SCAN and on the same k-points, another state, with opposed spins and no net moment, has a gap that is 0.26 eV wider."], "on_the_method": {"known_error": "We have no test on magnets or on bands as narrow as its electrons' and holes', whose masses depend strongly on the functional, and whose real carriers often hop as small polarons."}}, "run_times": {"this_property": ["r²SCAN single point with band energies, 6 runs (12 atoms, 200 k-points, spin-polarised): from 13 s (bands at 1 k-point) to 39 s (bands at 320 k-points) on 16 vCPUs, summing to 2.9 min.", "BoltzTraP2, band interpolation and Boltzmann transport (12 atoms, 9 bands, 464 irreducible k-points): 15 s on 4 vCPUs (AMD EPYC).", "Together these used 48 vCPU-minutes."]}}